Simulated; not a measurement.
{"fragment": "HCN", "formula": "CHN", "face": "MnP-type RhSi(011)", "about": "Part of a network of reactions for the thermal atomic layer deposition of RhSi on itself. The slab was cut from the crystal at rev-vdW-DF2's lattice (a = 5.570, b = 3.107, c = 6.393 Å), and is 7.0 Å thick, with its lowest 50% of atoms held and Si outermost. In rev-vdW-DF2 it had the lowest surface energy of 38 endings of 9 low-index faces that aren't polar, each in its smallest cell, at chemical potentials midway between those of the film's equilibria with its two neighbouring solids. In rev-vdW-DF2's tests of this slab with Cl, CO and an adatom, a finer k-mesh than the energies' moved an energy of adsorption by up to 0.02 eV (1.2%), and more held layers by 0.05 eV (3.8%), where the percentages are of those energies' mean size. The film is taken to be this form of the crystal, though it may grow in another, or be amorphous.", "method": "Plane-wave PAW DFT. rev-vdW-DF2 made the structures and vibrations, from starts that learned potentials proposed, and r²SCAN+rVV10, optB88-vdW and RPBE are single points on those structures. optB88-vdW is close kin to rev-vdW-DF2, so their agreement shows little, and RPBE has no dispersion, so it binds large fragments too weakly. A star marks what is adsorbed. Each fragment is alone in its cell on a clean face, where a film that grows is crowded and rough. Energies are electronic, with no zero-point energy unless they say so. The slab is Rh48Si48, with its lowest 48 atoms held, in a cell of 1.58 nm² by 22.5 Å, with a dipole correction. Its k-mesh is 2×2 shifted for structures and 2×2 shifted for energies, which are extrapolated from a Gaussian smearing of 0.2 eV. Each energy had a search for lower electronic states. rev-vdW-DF2's also tested for a magnet, and the other methods have spin only where it found one. Free molecules and solids were relaxed in rev-vdW-DF2 too, in cells and meshes of their own, and each method has one cutoff for them and the slab. Atoms count as bonded within 1.22 times the sum of their covalent radii plus 0.1 Å, and hollows of different stacking aren't told apart. Wavenumbers are with the slab held still, so by the reduced mass the stretch of a bond to one of its atoms is too low, by up to about half where that atom is much the lighter.", "search": "The learned potential PET-MAD relaxed 40 starts, which were made by docking it at random sites. It then tried 16 changes to the lowest. Another learned potential relaxed 96 more starts. DFT relaxed 3 of the proposed structures.", "known_errors": ["Against 9 binding energies of H, O and small molecules on Ru, Rh and Ir, derived from measurements, the mean absolute error was 0.33 eV (29% of the mean size) in rev-vdW-DF2, 0.49 (43%) in r²SCAN+rVV10, 0.33 (29%) in optB88-vdW and 0.29 (25%) in RPBE. In rev-vdW-DF2, all of them were too strong. RPBE's error is mostly that of NH₃ and two alkanes, which it binds too weakly or not at all. In rev-vdW-DF2, 7 differences between them of over 0.2 eV (0.61 on average) were 25% off, and 100% had the right sign. So rev-vdW-DF2 missed our pass mark (0.2 eV and 25%, with differences under 50% off and 85% right in sign). Trends between faces are barely tested. No measured case had a halogen, a precursor or a large ligand, or was on Mo or a compound.", "A random 75 early fragments were searched again, about three times as hard and from another seed. In rev-vdW-DF2 that found a state over 0.1 eV lower (3% of a mean formation energy) in 6 of them, by at most 0.8 eV. The larger ones among them had had about 50 to 65 starts on PET-MAD, where later ones have 112."], "adsorption_energy_eV": {"reaction": "HCN(g) → HCN*", "rev-vdW-DF2": -1.05, "r²SCAN+rVV10": -1.18, "optB88-vdW": -1.0, "RPBE": -0.48, "range": "0.70 eV, 75% of their mean size (0.18 eV without RPBE)", "signs": "agree"}, "formation_energy_eV": {"reaction": "CH4(g) + NH3(g) → HCN* + 3 H2(g)", "rev-vdW-DF2": 2.16, "r²SCAN+rVV10": 2.41, "optB88-vdW": 2.09, "RPBE": 2.72, "range": "0.63 eV, 27% of their mean size (0.32 eV without RPBE)", "signs": "agree"}, "desorption": {"about": "Whole, by detailed balance with an ideal gas, assuming that every collision sticks with no barrier, on 15 sites a nm². It may react sooner. The adsorbate's atoms vibrate harmonically on a rigid slab, with imaginary modes and those under 50 cm⁻¹ raised to that, which understates the entropy of what is loosely bound.", "°C": [200, 300, 400], "rev-vdW-DF2_zero_point_change_on_adsorbing_eV": 0.06, "free_energy_of_adsorption_at_10_Pa_eV": {"rev-vdW-DF2": [0.18, 0.43, 0.68], "r²SCAN+rVV10": [0.06, 0.31, 0.56], "optB88-vdW": [0.23, 0.48, 0.73], "RPBE": [0.76, 1.01, 1.26]}, "log10_rate_constant_per_s": {"rev-vdW-DF2": [6.1, 8.0, 9.2], "r²SCAN+rVV10": [4.8, 6.9, 8.3], "optB88-vdW": [6.7, 8.4, 9.6], "RPBE": [12.3, 13.0, 13.5], "range": [7.5, 6.1, 5.2], "range_without_RPBE": [1.9, 1.5, 1.3]}}, "in_rev-vdW-DF2": {"bonded": "C to 1 Rh and 1 Si; N to 1 Si", "bonds_to_the_slab_Å": {"C1–Rh(s)": [2.07], "C1–Si(s)": [2.34], "N3–Si(s)": [1.8]}, "own_bonds_Å": {"C1–H2": 1.1, "C1–N3": 1.26}, "bader_charge_e": -0.81, "bader_charges_e": {"C1": 0.58, "H2": 0.09, "N3": -1.48}, "work_function_eV": {"clean": 4.84, "with_it": 4.98}, "d_band_centre_of_the_bonded_atoms_when_clean_eV": -2.07, "largest_move_of_a_slab_atom_Å": 0.21, "wavenumbers_cm-1": "146 244 306 426 555 733 1059 1549 2927", "poses_and_their_eV_above_it_on_the_structures_mesh": [["C to 1 Rh and 1 Si; N to 1 Si", 0.0], ["C to 1 Rh and 1 Si; N to 1 Si", 0.06], ["C to 1 Rh and 1 Si; N to 1 Rh and 1 Si", 0.22]], "structure_Å": "C1 0.00 0.00 1.41; H2 -0.88 -0.20 2.05; N3 1.09 0.51 1.79; Rh(s) -0.24 -0.68 -0.53; Si(s) 1.93 0.53 0.20"}, "run_times": ["a search for a fragment's poses with the learned potential PET-MAD (99 atoms): 202 s on 16 vCPUs (AMD EPYC).", "relaxations with a learned potential, and not DFT (99 atoms): 12 s on one shared H100.", "rev-vdW-DF2 relaxation of a slab, 4 runs (96 to 99 atoms): 34 to 316 s each on 16 vCPUs (AMD EPYC, Intel Xeon).", "rev-vdW-DF2 single point on a slab, with a search for lower electronic states, 3 runs (96 to 99 atoms): 20 to 224 s each on 16 vCPUs (AMD EPYC).", "r²SCAN+rVV10 single point on a slab, with a search for lower electronic states, 2 runs (96 to 99 atoms): 98 to 221 s each on 16 vCPUs (AMD EPYC, Intel Xeon).", "optB88-vdW single point on a slab, with a search for lower electronic states, 2 runs (96 to 99 atoms): 34 to 83 s each on 16 vCPUs (AMD EPYC, Intel Xeon).", "RPBE single point on a slab, with a search for lower electronic states, 2 runs (96 to 99 atoms): 19 to 112 s each on 16 vCPUs (AMD EPYC, Intel Xeon).", "rev-vdW-DF2 force constants of an adsorbate by finite differences in the DFT code (99 atoms): 1,324 s on 16 vCPUs (Intel Xeon)."]}